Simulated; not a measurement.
{"formula": "BaRh2", "space_group": "Fd-3m", "property": "surface energy and work function", "of": {"face": "(1 1 1)", "termination": "half a plane of Rh, with Ba at 0.57 Å beneath it as cut"}, "method": {"name": "r²SCAN on a slab", "program": "dft", "known_error": "In our r²SCAN tests on four faces of Fe and Ni, work functions were 0.25 to 1.0 eV too low, and Fe's mean surface energy matched measurement; other magnets' are untested."}, "notes": ["Those differ slightly, which adds to the error of any difference between the runs, and can by itself fail a check.", "The slab was started in the crystal's magnetic order, and no other was tried at the face.", "The surface stress is rough: in our test on one face of a metal, it went from 0.8 to 1.9 N/m with the mesh and the thickness.", "The cut leaves half of one plane on each side, and a face that ends in a whole plane can have very different values.", "The cut breaks 33.7 Ba–Rh (3.26 Å), 11.2 Ba–Ba (3.40 Å) and 11.2 Rh–Rh (2.78 Å) bonds per nm², for the two new faces together.", "The slab is bare and stoichiometric. A learned potential (PET-OMat) chose its cut and starting positions, from which r²SCAN relaxed it. A reconstruction may have been missed, and no other thickness was tried.", "The remaining notes are on the crystal's structure and ground state.", "A real form can lie above another if it is made at high pressure or temperature. DFT can also misrank two forms, as r²SCAN puts rutile above anatase, and hcp Co above bcc."], "caution": "The crystal's structure or ground state is in some doubt; see the notes after the results.", "structure": {"origin_choice": 2, "cell": {"a": 7.859}, "sites": [["Ba", "8a", 0.125, 0.125, 0.125], ["Rh", "16d", 0.5, 0.5, 0.5]], "relaxed_in": "r²SCAN", "starting_structure": "a calculated one from the Materials Project", "slab": {"atoms": 36, "thickness_A": 13.6, "surface_cell": {"a": 5.56, "b": 9.63, "gamma": 90.0}}}, "values": {"surface_energy_J_per_m2": 0.8, "work_function_eV": 2.0, "tensile_surface_stress_averaged_over_directions_N_per_m": 0.7, "outer_atoms_move_out_from_slab_middle_A": {"Rh": -0.66}}, "ground_state": {"method": "r²SCAN", "program": "dft", "energy_above_hull_meV_per_atom": 42, "magnetic_order": "ferromagnetic"}, "notes_on_the_results": {"notes": ["Another cut of this face gives 0.86 J/m², as the mean of its two sides.", "The remaining notes are on the crystal's structure and ground state.", "The crystal lies 42 meV per atom above another structure of this formula, one from our own calculations in space group P4_332.", "DFT often gives a metal weak moments that the real one lacks, so this one's may not be real."]}, "run_times": {"this_property": ["The learned potential PET-OMat, first guess at the structure, which DFT may not use (6 atoms): 15 s on 4 vCPUs (AMD EPYC).", "The learned potential PET-OMat, screening and relaxations of candidate slabs, 3 runs (at most 96 atoms): from 36 s (1 face) to 5.2 min (7 faces) on 16 vCPUs (AMD EPYC), summing to 6.8 min.", "r²SCAN relaxation in a fixed cell, 9 runs (spin-polarised, cell with vacuum): from 46 s (18 atoms, 49 k-points, 4 steps) to 3.2 min (36 atoms, 28 k-points, 6 steps) on 16 vCPUs (AMD EPYC), summing to 21 min.", "r²SCAN single point, 9 runs: from 26 s (12 atoms, 833 k-points) to 4.0 min (12 atoms, 900 k-points, spin-polarised) on 16 vCPUs (AMD EPYC), summing to 15 min.", "r²SCAN single point, 4 runs (6 atoms): from 54 s (1,700 k-points) to 3.4 min (1,680 k-points, spin-polarised) on 4 vCPUs (AMD EPYC), summing to 8.2 min.", "r²SCAN single point (36 atoms, 50 k-points, spin-polarised, cell with vacuum): 12 min on 16 vCPUs (AMD EPYC).", "Together these used 15 vCPU-hours.", "These runs were for 6 cuts of its faces together."]}}